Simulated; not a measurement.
{"material": "amorphous SiO₂/largely crystalline HfO₂ with an oxide layer of 75% Tb and 25% Mg", "family": "dipole layers between amorphous silica and largely crystalline hafnia", "design": {"dopant": "Tb", "codopant": "Mg", "share": 25}, "added_cations_1e14_per_cm2": {"Mg": 1.81, "Tb": 5.44}, "method": "Learned potentials made this structure. NEP89 quenched the two films, and PET-MAD relaxed them, and then, with every mass set to 25 u, melted the middle of the stack at 5000 K, held it at 3200 K for 4.5 ps, cooled it to 1400 K in 9 ps and then to 100 K, and relaxed it. r²SCAN in our DFT code at 500 eV (PAW, Γ point, dipole correction) then relaxed it for up to 12 steps, towards 0.12 eV/Å. Atoms tagged 0 stayed where the potentials put them, and those tagged 2 moved as one body. The undoped stacks' and crystalline oxides' values were calculated beforehand in our DFT code, with the same PAW files. A threshold shift is the vacuum step of a blank, which is the same stack with a layer of HfO₂, less this stack's. The learned potential is poor for open 4f shells, so it melted Y in place of Tb, and only the DFT relaxation tells the two apart. There Tb is trivalent, with its 4f electrons held in the core, so their levels are left out of the gap.", "check_against_measurements": "This method missed its check: for six elements, differences between mean shifts were 0.32 V off, where 0.25 was allowed and predicting no change gives 0.44. That supports a large change's direction, and not its size. The other quantities are unchecked. No measured shift was compared for Tb.", "limits": "There is no silicon channel, gate metal or fixed charge, and the layer was put at the interface by hand. The potentials have no explicit long-range electrostatics. PET-MAD's energies favour large dipoles more than r²SCAN's do, so it probably exaggerates differences between layers. The slab's free faces can set its gap. The melt's height is fixed by an assumed volume for each oxide, which the added thickness mostly repeats.", "note": "This is one small glass. Its step scatters from glass to glass by 0.6 to 1.2 V, depending on the layer, so only the mean of many is a prediction. A state's shares are as our DFT code divides it among the atoms, and another division would give other shares.", "caution": "Some of these results are doubtful; see the notes after them.", "zero_of_the_shifts": "The blank only adds HfO₂ to HfO₂, which should shift nothing, yet its vacuum step lies 0.26 ± 0.05 V from that of the stack with no layer, for an unknown cause. So the zero of these shifts is unsure by about that much, and those from the blank were mostly more negative than the measured ones.", "threshold_shift_of_all_cells_V": {"mean": -0.389, "standard_error": 0.071, "cells": 128, "mean_from_the_stack_with_no_layer": -0.124}, "r2SCAN": {"vacuum_step_hafnia_less_silica_eV": 0.061, "slab_gap_eV": 3.556, "highest_filled_state_shares": {"O": 0.94, "Si": 0.01, "Hf": 0.01, "Mg": 0.01, "Tb": 0.04}, "lowest_empty_state_shares": {"O": 0.68, "Si": 0.31, "Hf": 0.0, "Mg": 0.0, "Tb": 0.01}, "threshold_shift_V": -0.829, "largest_force_left_eV_per_angstrom": 0.096, "dopants": {"Mg": {"effective_coordination_number": 4.33, "oxygen_bond_angstrom": 2.063, "share_of_its_oxygens_on_Si": 0.33, "share_of_its_oxygens_on_Hf": 0.56}, "Tb": {"effective_coordination_number": 4.96, "oxygen_bond_angstrom": 2.284, "share_of_its_oxygens_on_Si": 0.45, "share_of_its_oxygens_on_Hf": 0.45}}, "Si_O_Si_bridges": 43, "oxygens_on_one_Si": 9, "O_O_bonds": 0}, "structure_from_the_learned_potentials": {"cell_angstrom": [10.5, 10.5, 29.0], "elements": "O Si Si O O Si Si O O Si O O O O O O Si Si O O O O O Si O O O O O Si O O Si Si Si O O O O O Si O Si O O Si O Si O O O O O O Si Si Si O Si O Si O O O O O Si Si Si O O O O O Hf O O O O O Hf O Hf O Hf O O O O Hf O O O O O Hf O Hf Hf O Hf O O Hf Hf O O O O Hf O O Hf O O Hf Hf O Hf Hf O Hf Hf O O O Hf O O O O Hf O Hf O O Hf Hf O O O O O O Mg O O O Mg O O O Tb Tb Tb Tb O O O Tb O Tb O", "tags": "1000100101101101111100110000111110100111001011001001100111001011001001112222122121212212112222211222212112121122122112121111112121122112221111111111111111111111111", "positions_angstrom": [[2.028, 8.129, 9.755], [0.858, 0.258, 6.581], [0.683, 7.931, 6.233], [0.767, 7.976, 7.863], [9.478, 6.366, 14.023], [5.648, 7.048, 6.488], [1.409, 3.101, 6.646], [9.998, 8.494, 16.329], [6.904, 7.275, 5.435], [2.332, 0.444, 13.904], [10.043, 6.896, 10.845], [8.52, 2.298, 8.109], [2.619, 9.498, 13.108], [6.458, 0.209, 11.818], [2.857, 6.079, 7.953], [4.916, 7.765, 14.577], [3.322, 5.695, 12.04], [7.148, 1.585, 12.442], [6.172, 6.767, 18.071], [3.712, 0.907, 14.604], [10.346, 3.455, 6.388], [1.143, 9.414, 5.699], [1.139, 0.047, 14.931], [9.848, 8.446, 11.329], [4.306, 6.373, 5.832], [8.108, 4.556, 6.887], [7.948, 8.412, 7.52], [8.141, 2.042, 5.635], [0.238, 8.625, 12.67], [8.087, 2.949, 9.572], [7.072, 6.605, 13.676], [9.598, 4.004, 9.771], [5.623, 7.194, 13.246], [8.178, 8.204, 5.899], [6.758, 9.268, 11.202], [1.36, 10.481, 8.104], [1.685, 6.778, 5.705], [1.222, 2.882, 10.794], [6.5, 9.311, 9.568], [5.798, 8.201, 11.969], [8.206, 0.493, 6.189], [6.148, 6.028, 7.636], [8.27, 5.483, 13.4], [6.993, 0.261, 7.284], [1.707, 7.63, 14.862], [1.719, 8.149, 13.325], [1.627, 2.932, 8.233], [8.802, 3.104, 6.712], [10.298, 9.441, 10.082], [5.395, 8.51, 7.217], [6.852, 3.969, 9.138], [8.336, 5.18, 11.769], [3.477, 6.047, 10.46], [9.749, 0.4, 6.703], [2.838, 5.842, 6.359], [0.9, 3.744, 9.513], [9.14, 5.627, 10.462], [4.747, 5.902, 12.761], [6.639, 9.308, 7.952], [1.596, 1.596, 6.013], [1.602, 3.177, 12.381], [2.412, 4.269, 6.073], [8.292, 8.789, 11.538], [7.82, 2.197, 10.928], [9.667, 7.594, 5.71], [8.064, 9.692, 5.194], [2.346, 6.534, 9.42], [0.899, 9.18, 8.954], [7.376, 5.182, 8.204], [8.304, 6.102, 9.161], [7.915, 4.22, 14.282], [1.154, 5.34, 9.572], [4.65, 6.608, 21.994], [4.32, 8.358, 23.805], [3.171, 10.108, 23.379], [7.129, 4.858, 23.759], [6.392, 3.213, 18.139], [9.573, 8.361, 23.802], [7.171, 10.112, 21.8], [8.63, 4.972, 19.899], [0.507, 1.359, 22.273], [0.869, 6.62, 18.147], [5.764, 4.858, 22.281], [8.784, 6.71, 18.034], [3.174, 3.108, 23.377], [1.876, 4.864, 23.755], [0.9, 3.114, 18.184], [7.177, 6.602, 21.798], [3.789, 3.134, 18.032], [7.411, 10.112, 19.68], [4.647, 3.108, 21.986], [4.646, 10.111, 21.995], [9.898, 6.612, 21.99], [1.875, 1.359, 23.745], [9.572, 4.864, 23.806], [2.078, 10.098, 19.715], [3.282, 8.393, 19.675], [8.427, 6.609, 23.382], [5.762, 1.361, 22.284], [9.57, 1.354, 23.801], [8.426, 3.11, 23.388], [6.0, 8.371, 20.146], [1.922, 3.112, 21.793], [2.299, 3.062, 19.554], [4.931, 4.87, 18.22], [7.178, 3.109, 21.801], [6.063, 1.423, 20.074], [9.898, 3.113, 21.997], [9.324, 1.472, 16.387], [9.978, 1.387, 18.352], [9.892, 10.109, 21.984], [7.131, 8.358, 23.751], [10.096, 4.911, 18.388], [1.922, 10.106, 21.792], [1.926, 6.608, 21.793], [7.553, 3.192, 19.778], [7.432, 6.659, 19.683], [4.316, 1.363, 23.805], [4.782, 8.281, 18.355], [3.174, 6.608, 23.38], [5.67, 1.614, 16.221], [5.11, 1.57, 18.203], [2.218, 6.526, 19.614], [5.999, 2.457, 13.135], [0.862, 4.877, 20.121], [0.99, 10.017, 18.026], [0.513, 4.863, 22.278], [3.659, 6.523, 17.804], [1.879, 8.361, 23.75], [5.358, 4.775, 16.206], [0.766, 8.368, 20.136], [8.425, 10.108, 23.381], [7.128, 1.363, 23.76], [10.003, 8.377, 18.435], [6.063, 4.905, 20.078], [4.318, 4.854, 23.8], [0.511, 8.362, 22.274], [5.76, 8.36, 22.281], [8.91, 3.171, 18.232], [5.951, 10.07, 18.139], [3.36, 4.858, 19.746], [8.585, 1.383, 19.908], [0.843, 1.302, 20.103], [7.431, 9.179, 15.326], [3.975, 6.237, 15.673], [3.37, 1.086, 19.347], [9.764, 4.808, 16.377], [3.78, 9.188, 16.828], [1.649, 9.12, 16.255], [8.536, 8.358, 19.958], [2.913, 4.701, 15.038], [8.88, 10.1, 18.252], [4.586, 3.134, 14.753], [8.011, 3.194, 16.146], [0.836, 5.324, 14.872], [8.286, 7.241, 15.83], [0.515, 3.996, 13.18], [8.336, 1.141, 13.436], [2.196, 6.767, 12.559], [9.304, 10.387, 14.957], [2.963, 4.121, 12.244], [5.325, 9.987, 15.436], [1.923, 1.693, 12.932]]}, "structure_after_r2SCAN": {"cell_angstrom": [10.5, 10.5, 29.0], "elements": "O Si Si O O Si Si O O Si O O O O O O Si Si O O O O O Si O O O O O Si O O Si Si Si O O O O O Si O Si O O Si O Si O O O O O O Si Si Si O Si O Si O O O O O Si Si Si O O O O O Hf O O O O O Hf O Hf O Hf O O O O Hf O O O O O Hf O Hf Hf O Hf O O Hf Hf O O O O Hf O O Hf O O Hf Hf O Hf Hf O Hf Hf O O O Hf O O O O Hf O Hf O O Hf Hf O O O O O O Mg O O O Mg O O O Tb Tb Tb Tb O O O Tb O Tb O", "tags": "1000100101101101111100110000111110100111001011001001100111001011001001112222122121212212112222211222212112121122122112121111112121122112221111111111111111111111111", "positions_angstrom": [[2.042, 8.151, 9.74], [0.858, 0.258, 6.581], [0.683, 7.931, 6.233], [0.767, 7.976, 7.863], [9.564, 6.411, 13.687], [5.648, 7.048, 6.488], [1.409, 3.101, 6.646], [10.222, 8.545, 15.998], [6.904, 7.275, 5.435], [2.584, 0.428, 13.626], [10.075, 6.955, 10.755], [8.52, 2.298, 8.109], [2.802, 9.489, 12.78], [6.502, 0.229, 11.834], [2.857, 6.079, 7.953], [5.021, 7.888, 14.402], [3.368, 5.698, 11.941], [7.163, 1.67, 12.361], [6.485, 6.936, 17.637], [3.956, 0.92, 14.297], [10.346, 3.455, 6.388], [1.143, 9.414, 5.699], [1.394, 0.035, 14.644], [9.878, 8.476, 11.305], [4.306, 6.373, 5.832], [8.108, 4.556, 6.887], [7.948, 8.412, 7.52], [8.141, 2.042, 5.635], [0.338, 8.684, 12.592], [8.114, 2.973, 9.552], [7.136, 6.639, 13.492], [9.625, 4.041, 9.664], [5.686, 7.226, 13.112], [8.178, 8.204, 5.899], [6.805, 9.308, 11.176], [1.36, 10.481, 8.104], [1.685, 6.778, 5.705], [1.176, 2.854, 10.717], [6.545, 9.371, 9.553], [5.825, 8.195, 11.811], [8.206, 0.493, 6.189], [6.148, 6.028, 7.636], [8.316, 5.524, 13.181], [6.993, 0.261, 7.284], [1.994, 7.688, 14.665], [1.866, 8.199, 13.136], [1.627, 2.932, 8.233], [8.802, 3.104, 6.712], [10.299, 9.482, 10.061], [5.395, 8.51, 7.217], [6.852, 3.969, 9.138], [8.334, 5.196, 11.563], [3.574, 6.088, 10.376], [9.749, 0.4, 6.703], [2.838, 5.842, 6.359], [0.899, 3.765, 9.478], [9.206, 5.683, 10.328], [4.772, 5.932, 12.69], [6.639, 9.308, 7.952], [1.596, 1.596, 6.013], [1.68, 3.14, 12.256], [2.412, 4.269, 6.073], [8.334, 8.834, 11.543], [7.929, 2.159, 10.874], [9.667, 7.594, 5.71], [8.064, 9.692, 5.194], [2.375, 6.559, 9.414], [0.899, 9.18, 8.954], [7.376, 5.182, 8.204], [8.356, 6.144, 9.044], [7.97, 4.247, 14.018], [1.18, 5.358, 9.592], [4.963, 6.788, 21.598], [4.633, 8.538, 23.409], [3.484, 10.288, 22.983], [7.442, 5.038, 23.362], [6.656, 3.383, 17.753], [9.886, 8.541, 23.406], [7.484, 10.292, 21.403], [8.907, 5.106, 19.546], [0.821, 1.539, 21.876], [1.154, 6.77, 17.746], [6.077, 5.038, 21.884], [9.087, 6.852, 17.762], [3.487, 3.288, 22.98], [2.19, 5.044, 23.359], [1.181, 3.287, 17.771], [7.49, 6.782, 21.401], [4.055, 3.284, 17.621], [7.705, 10.271, 19.283], [4.96, 3.288, 21.59], [4.959, 10.291, 21.598], [10.212, 6.792, 21.593], [2.188, 1.539, 23.349], [9.885, 5.044, 23.409], [2.385, 10.256, 19.332], [3.58, 8.562, 19.322], [8.74, 6.789, 22.986], [6.075, 1.541, 21.887], [9.883, 1.534, 23.404], [8.739, 3.29, 22.991], [6.294, 8.535, 19.739], [2.235, 3.292, 21.396], [2.566, 3.234, 19.153], [5.194, 5.027, 17.846], [7.491, 3.289, 21.404], [6.352, 1.6, 19.678], [10.211, 3.293, 21.6], [9.696, 1.589, 16.035], [10.285, 1.535, 18.0], [10.205, 10.289, 21.588], [7.444, 8.538, 23.354], [10.334, 5.055, 18.036], [2.235, 10.286, 21.396], [2.239, 6.788, 21.396], [7.836, 3.337, 19.392], [7.706, 6.815, 19.311], [4.63, 1.543, 23.408], [5.066, 8.436, 17.995], [3.487, 6.788, 22.984], [5.966, 1.794, 15.866], [5.37, 1.728, 17.854], [2.496, 6.694, 19.221], [5.987, 2.636, 12.809], [1.154, 5.036, 19.723], [1.253, 10.171, 17.669], [0.826, 5.043, 21.882], [3.921, 6.712, 17.475], [2.192, 8.541, 23.353], [5.48, 4.96, 15.846], [1.07, 8.531, 19.745], [8.738, 10.288, 22.985], [7.441, 1.543, 23.364], [10.274, 8.535, 18.091], [6.351, 5.093, 19.679], [4.632, 5.034, 23.403], [0.825, 8.542, 21.878], [6.073, 8.54, 21.884], [9.19, 3.288, 17.868], [6.225, 10.242, 17.731], [3.64, 5.015, 19.344], [8.876, 1.518, 19.54], [1.151, 1.484, 19.706], [7.657, 9.205, 15.058], [4.012, 6.379, 15.397], [3.658, 1.256, 18.974], [9.846, 4.997, 16.058], [4.007, 9.406, 16.564], [1.962, 9.209, 16.006], [8.82, 8.54, 19.597], [3.01, 4.806, 14.754], [9.142, 10.255, 17.839], [4.699, 3.279, 14.514], [8.158, 3.12, 15.8], [0.94, 5.422, 14.605], [8.459, 7.248, 15.611], [0.582, 3.872, 13.114], [8.262, 1.296, 13.477], [2.18, 6.748, 12.382], [9.541, 10.399, 14.733], [2.998, 4.127, 12.053], [5.624, 10.124, 15.168], [2.125, 1.655, 12.67]]}, "notes_on_the_results": {"known_limit": "Where our DFT code holds a lanthanide's 4f shell in the core, it uses pslibrary's PAW files with an added f projector. That projector was set by agreement with VASP, so a repeat in VASP isn't wholly independent. "}, "run_times": ["melt and quench of 2 cells with the learned potential PET-MAD, 64 runs (163 atoms): 2,876 to 5,284 s each on 4 vCPUs (AMD EPYC, Intel Xeon).", "r²SCAN relaxation in our DFT code, 128 runs (163 atoms): 132 to 1,214 s each on 16 vCPUs (AMD EPYC, Intel Xeon).", "HSE06 single point in our DFT code, 4 runs (163 atoms): 536 to 1,090 s each on 16 vCPUs (AMD EPYC, Intel Xeon)."]}